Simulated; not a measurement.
{"title": "A matched pair for the selective deposition of SiO₂: Si(OH)(OtBu)₃, with SiMe₃(NMe₂) as the inhibitor, on Cu(111) and on SiOCH", "precursor": "Si(OH)(OtBu)₃ [tris(tert-butoxy)(hydroxy)silane]", "inhibitor": "SiMe₃(NMe₂) [(dimethylamino)trimethylsilane]", "co-reactant": "H₂O [water]", "series": ["Selective deposition: each precursor, after SiMe₃(NMe₂) [(dimethylamino)trimethylsilane], on two surfaces. The first is bare Cu(111), and the second is methylated amorphous SiO₂ (a model of SiOCH), with 2.8 Si–CH₃ and 1.4 OH per nm²"], "method": "Plane-wave PAW DFT, on periodic slabs. Learned potentials quenched any glass and proposed the poses and paths, and r²SCAN+rVV10 refined the lowest, so it gives the structures, bond lengths and charges. The other functionals' energies are single points on those structures, with hybrids only where the slab has a gap. A lower pose or path may exist, and only a few sorts of first reaction were searched. On a layer those were up to three sorts at what is left of the surface, and one attack on the inhibitor.", "known_errors": "Such calculations failed our test of whether they predict a measured selectivity. A kinetic rule, which we fixed beforehand, turned their energies into a call of growth on one surface, on the other, or with no selectivity. It was right for 22 of 50 published cases (44%), where always saying “no selectivity” is right for 25. Of the 25 selective cases it got 6 and had 3 backwards, and it called 9 of the other 25 selective. Where all the functionals agreed it was right for 19 of 38. On 24 further cases it got 11, as does that same guess. This tests the slabs, the energies and that rule together, and says nothing of any one energy's accuracy. The simpler comparisons of rates that are given here weren't tested themselves, and neither they nor the methods' agreement should be read as a forecast of whether or where a film grows. Each surface is one small, ideal patch, which is taken to stay as it is. A rate is that of the most reactive site that was found, however scarce, so a face with few such sites can seem as reactive as one with many. Steps, grain boundaries, dirt, later reactions, the precursor's decomposition in the gas and the growth of nuclei are left out, so a ratio of first steps' rates isn't a film's selectivity. This method's transition states missed our check against measurements: r²SCAN+rVV10 put 18 of 19, mostly of small molecules on silicon and metals, lower against the gas than experiments do, and was off by 0.38 eV on average (76% of their mean size, or 3.7 decades in a rate at 250 °C), and rev-vdW-DF2 by 0.30 eV (59%). A second check judged r²SCAN+rVV10's mean errors by pass marks that we fixed beforehand. Its measurements are mostly of small molecules, and its desorptions mostly of weakly bound ones, near 200 K. The 55 free-energy barriers to desorption from metals were 22% off, mostly too high, which passes, but is no better than guessing one value for all (rev-vdW-DF2 was 30% off, mostly too low, and misses). Without Au and Ag r²SCAN+rVV10's error is 32%, which would miss. The 31 on bare oxides and graphite were 18% off, which passes (rev-vdW-DF2 was 29% off, and misses). The 20 prefactors of desorption were 1.5 decades off, mostly too high, which only just passes, but is no better than guessing one value for all. The 16 free-energy barriers to a first reaction on metals were 26% off, mostly too low, which misses (rev-vdW-DF2 was 26% off, mostly too low, and misses). The 14 free-energy barriers to a layer's decomposition on metals were 51% off, mostly too high, which misses, and is no better than guessing one value for all (rev-vdW-DF2 was 50% off, and misses). The worst was four times too high, in a perfect layer that left its fragments no free site, and 3 more layers gave no value. The 10 chances that a precursor reacts at a collision were 4.2 decades off, too high in 8, which misses, and is no better than guessing one value for all (rev-vdW-DF2 was 4.0 decades off, too high in 8, and misses). About half of those references are our estimates from the dose that saturates a face, whereas the calculation is for its best site. The 12 chances that H₂ or CH₄ reacts at a collision with a metal were 1.6 decades off, too high in 12, which passes (rev-vdW-DF2 was 1.0 decades off, too high in 10, and passes). The 43 full layers' densities were 27% off, which misses. On metals the outcome was right for 42 of 43 molecules that react on heating, and 18 of 27 that leave whole, which misses. Another 5 of its slowest cases hadn't ended. No rate was checked for a precursor of Mo, Ru or Hf, on a native oxide, or for any precursor on a layer. The SiOCH slab may not be in its lowest form. ", "definitions": "Energies are electronic ones, in eV, with no zero-point term. A binding energy, a top and a reaction energy count from the surface and the molecule apart, and are negative where they lie lower. A reaction's top is its highest saddle, or what stands in for one, and its products may lie higher still. Its barrier is that top above the whole molecule's bound state, as it's given. No barrier was searched between that state and the gas or a path's start, so the desorption barrier is taken as the binding's size. A reaction's values are those of the site where its path was followed, and its product may lie lower at another. A table of the fastest reaction's rates takes each method's own fastest at each temperature. But on a layer each reaction's way in from the gas was followed too, and gives the top where it's the harder step. A layer's loss counts from the intact layer, with any co-reactant apart. It's that of one of the better-held molecules, so a weaker one may go sooner, and the last ones later. A method that has no value for it is given r²SCAN+rVV10's in the fates. Those and the uptakes are a freshly dosed layer's, before any co-reactant. A star marks what is bound to the surface, and ·H a molecule or ligand that has taken up a hydrogen.", "rates": {"about": "Rates are by transition-state theory, from each named method's energies on r²SCAN+rVV10's structures, with a value for each temperature. The spread is the range of the methods' logarithms. rev-vdW-DF2 and optB88-vdW are close kin, so their agreement shows little. Gases are ideal, with their translation, rigid rotation, symmetry number and spin. Calculated vibrations are r²SCAN+rVV10's harmonic ones, of the whole molecule and of the surface's light atoms that it engages. A small imaginary one counts as real, and any under 50 cm⁻¹ is raised to that. Vibrations from the clean face are r²SCAN+rVV10's harmonic ones for the same sort of state without the inhibitor, so they leave out any entropy that crowding takes. Estimated vibrations come from a rule of ours, which turns a gas's rigid motions into soft vibrations and is fitted to calculated ones, so their prefactors are only typical ones. On 919 calculated states, most of them outside that fit, it misses the free energy's thermal part by 12% on average (about 13-fold in a rate at 280 °C), and by far more with bulky ligands, so it's shifted to match a like calculated state where there is one. For a bulky precursor that is bonded or reacting on an insulator's layer, that shift instead comes from fits of ours to how tightly its structure is held, made on about 4,000 calculated states. With each face left out in turn, they miss those states' thermal part by 5% on average (about threefold in a rate at 250 °C). They're less sure in the most crowded states, and at a top that is no saddle. Every site is taken to cover 0.2 nm², to match the calculated one, to ignore its neighbours and to trap each molecule that strikes it while it's empty. Desorption follows from that by detailed balance. “At once” marks a constant over kT/h, about 10¹³ s⁻¹, where this theory fails and no spread is given. A reaction's rate is how fast an unreacted site is converted for good, if that were its only reaction. A product can fall back until its by-product leaves, or until a further step uses it up, which is assumed to take a second. Only the time that a site spends unreacted is counted, so a rate can exceed that step's. A layer's group that leaves as a molecule counts as lost only once it's in the gas. An H atom that splits off an arriving molecule on a metal is assumed not to return. The rate includes the wait for a molecule, so it can't exceed the collisions, and methods that all reach that limit may still differ on the barrier. Tunnelling, other conformers and a weakly bound molecule's free gliding are left out, so the spread isn't the whole error. These are single steps on an ideal face, and not rates of growth.", "celsius": [150, 250, 350], "pressures_Pa": {"precursor": 10, "inhibitor": 100, "co-reactant": 100}}, "surfaces": {"Cu(111)": {"is": "bare Cu(111)", "work_function_eV": {"r²SCAN+rVV10": 4.94}}, "SiOCH": {"is": "methylated amorphous SiO₂ (a model of SiOCH), with 2.8 Si–CH₃ and 1.4 OH per nm²", "note": "This is one patch of 1.5 nm² of one glass, whose sites differ from each other and from other patches'. It has strained small rings, and hollows about 5 Å deep. Its methyls are all on top, where a real low-k film also has them inside, and often pores.", "slab's_band_edges_from_the_vacuum_eV": {"r²SCAN+rVV10": {"highest_filled": -7.73, "lowest_empty": -1.43}, "HSE06-D3(BJ)": {"highest_filled": -8.57, "lowest_empty": -1.24}}}}, "precursor_on_the_clean_surfaces": {"Cu(111)": {"cell": "1.48 nm², 108 atoms before the gas, 3×3 k-points and 540 eV", "whole_molecule": {"held_by": "1 bond between its O and the face's Cu", "shortest_distances_Å": {"its O to the face's Cu": 2.11}, "bader_charge_of_the_bound_molecule_e": -0.05, "binding_energy_eV": {"r²SCAN+rVV10": -1.31, "rev-vdW-DF2": -0.94, "optB88-vdW": -1.22, "spread": "0.37 eV (28%)"}, "vibrations": "calculated", "desorption": {"log10_prefactor_per_second_at_250_C": 18.3, "log10_rate_constant_per_second": {"r²SCAN+rVV10": [3.4, 6.3, 8.2], "rev-vdW-DF2": [7.8, 9.9, 11.2], "optB88-vdW": [4.4, 7.1, 8.9], "spread": [4.4, 3.6, 3.0]}}}, "fastest_reaction_by_r²SCAN+rVV10_at_250_C": {"equation": "Si(OH)(OtBu)₃ → C₁₂H₂₇O₄Si* + H*, by O–H scission", "doubts": ["Some of these results are doubtful; see the notes after them."], "sort": "scission of its O–H bond", "lengths_at_its_top_Å": {"O–H, parting": 1.36}, "bader_charge_of_the_gas's_atoms_at_its_end_e": -0.99, "barrier_eV": {"r²SCAN+rVV10": 0.89, "rev-vdW-DF2": 0.97, "optB88-vdW": 1.01, "spread": "0.12 eV (13%)"}, "reaction_energy_eV": {"r²SCAN+rVV10": -1.91, "rev-vdW-DF2": -1.18, "optB88-vdW": -1.46, "spread": "0.73 eV (38%)"}, "vibrations": "calculated", "log10_prefactor_per_second_at_250_C": 12.7, "notes_on_the_results": {"doubts": ["Its reaction energy is that of a lower form of the product, to which no way was calculated."]}}, "log10_rate_of_the_fastest_reaction_per_site_per_second": {"r²SCAN+rVV10": [3.9, 3.6, 2.9], "rev-vdW-DF2": [-0.3, -0.6, -0.7], "optB88-vdW": [2.5, 1.8, 1.3], "spread": [4.2, 4.2, 3.6]}, "other_reactions": [{"equation": "Si(OH)(OtBu)₃ → C₁₂H₂₇O₄Si* + H*, by C–H scission", "doubts": ["Some of these results are doubtful; see the notes after them."], "r²SCAN+rVV10": {"reaction_energy_eV": -0.69}, "notes_on_the_results": {"doubts": ["Its reaction energy is that of a lower form of the product, to which no way was calculated."]}}, {"equation": "Si(OH)(OtBu)₃ → Si(OtBu)₃* + OH*", "doubts": ["Some of these results are doubtful; see the notes after them."], "r²SCAN+rVV10": {"reaction_energy_eV": -0.45}, "notes_on_the_results": {"doubts": ["At 250 °C its product mostly falls back.", "Its reaction energy is that of a lower form of the product, to which no way was calculated."]}}]}, "SiOCH": {"cell": "1.45 nm², 109 atoms before the gas, 1×1 k-points and 540 eV", "whole_molecule": {"held_by": "1 hydrogen bond between its O and the face's H and 1 hydrogen bond between its H and the face's O", "shortest_distances_Å": {"its O to the face's H": 1.7, "its H to the face's O": 1.88}, "bader_charge_of_the_bound_molecule_e": 0.03, "binding_energy_eV": {"r²SCAN+rVV10": -1.09, "rev-vdW-DF2": -0.99, "optB88-vdW": -1.37, "HSE06-D3(BJ)": -1.19, "ωB97M-V": -1.14, "spread": "0.38 eV (35%)"}, "vibrations": "calculated", "desorption": {"log10_prefactor_per_second_at_250_C": 19.9, "log10_rate_constant_per_second": {"r²SCAN+rVV10": [8.2, 10.4, 11.9], "rev-vdW-DF2": [9.3, 11.4, 12.7], "optB88-vdW": [4.8, 7.7, 9.7], "HSE06-D3(BJ)": [7.0, 9.5, 11.2], "ωB97M-V": [7.5, 9.9, 11.5], "spread": [4.5, 3.7, 3.0]}}}, "fastest_reaction_by_r²SCAN+rVV10_at_250_C": {"equation": "O–H* + Si(OH)(OtBu)₃ → O–Si(OH)(OtBu)₂* + tBuOH", "sort": "exchange of its OtBu with the face's O–H", "lengths_at_its_top_Å": {"O–H, parting": 1.41, "Si–O, parting": 1.78, "H–O, forming": 1.06, "Si–O, forming": 2.14}, "barrier_eV": {"r²SCAN+rVV10": 1.18, "rev-vdW-DF2": 1.15, "optB88-vdW": 1.12, "HSE06-D3(BJ)": 1.25, "ωB97M-V": 1.19, "spread": "0.13 eV (11%)"}, "reaction_energy_with_the_by_product_in_the_gas_eV": {"r²SCAN+rVV10": -0.55, "rev-vdW-DF2": -0.49, "optB88-vdW": -0.69, "HSE06-D3(BJ)": -0.67, "ωB97M-V": -0.6, "spread": "0.20 eV (36%)"}, "the_same_with_the_product_settled_to_a_lower_form_which_the_rates_do_not_use_eV": {"r²SCAN+rVV10": -0.7, "rev-vdW-DF2": -0.65, "optB88-vdW": -0.88, "HSE06-D3(BJ)": -0.87, "ωB97M-V": -0.75, "spread": "0.23 eV (33%)"}, "desorption_barrier_of_the_by_product_eV": {"r²SCAN+rVV10": 0.57, "rev-vdW-DF2": 0.48, "optB88-vdW": 0.75, "HSE06-D3(BJ)": 0.54, "ωB97M-V": 0.64, "spread": "0.27 eV (47%)"}, "vibrations": "calculated", "log10_prefactor_per_second_at_250_C": 11.8}, "log10_rate_of_the_fastest_reaction_per_site_per_second": {"r²SCAN+rVV10": [-5.8, -5.5, -5.3], "rev-vdW-DF2": [-6.5, -6.1, -5.8], "optB88-vdW": [-1.8, -2.2, -2.5], "HSE06-D3(BJ)": [-5.4, -5.2, -5.0], "ωB97M-V": [-5.2, -5.0, -4.9], "spread": [4.7, 3.9, 3.3]}, "other_reactions": [{"equation": "OH* + Si(OH)(OtBu)₃ → C₁₂H₂₇O₄Si* + H₂O", "r²SCAN+rVV10": {"reaction_energy_with_the_by_product_in_the_gas_eV": -0.56, "the_same_with_the_product_settled_to_a_lower_form_which_the_rates_do_not_use_eV": -0.67}}, {"equation": "Si(OH)(OtBu)₃ → C₁₂H₂₇O₄Si* + H*, by O–H scission, opening one of the face's Si–O bonds", "doubts": ["Some of these results are doubtful; see the notes after them."], "r²SCAN+rVV10": {"reaction_energy_eV": -1.79}, "notes_on_the_results": {"doubts": ["A path with a saddle 0.44 eV lower was passed over, for its poorer product or its other stages.", "Its reaction energy is that of a lower form of the product, to which no way was calculated."]}}, {"equation": "O–H* + Si(OH)(OtBu)₃ → O–Si(OtBu)₃* + H₂O", "r²SCAN+rVV10": {"reaction_energy_with_the_by_product_in_the_gas_eV": -0.66}}]}}, "inhibitor_on_the_clean_surfaces": {"Cu(111)": {"cell": "0.88 nm², 64 atoms before the gas, 4×4 k-points and 510 eV", "whole_molecule": {"held_by": "no bond or hydrogen bond, going by distances", "shortest_distances_Å": {"its N to the face's Cu": 2.36}, "its_most_stretched_bond": "Si–N, by 4%", "bader_charge_of_the_bound_molecule_e": 0.0, "binding_energy_eV": {"r²SCAN+rVV10": -0.93, "rev-vdW-DF2": -0.66, "optB88-vdW": -0.81, "spread": "0.27 eV (29%)"}, "vibrations": "calculated", "desorption": {"log10_prefactor_per_second_at_250_C": 18.0, "log10_rate_constant_per_second": {"r²SCAN+rVV10": [7.8, 9.7, 11.0], "rev-vdW-DF2": [11.0, 12.4, "at once"], "optB88-vdW": [9.2, 10.9, 12.0], "spread": [3.2, 2.7, null]}}}, "fastest_reaction_by_r²SCAN+rVV10_at_250_C": {"equation": "SiMe₃(NMe₂) → C₅H₁₄NSi* + H*, by C–H scission", "doubts": ["Some of these results are doubtful; see the notes after them."], "sort": "scission of one of its C–H bonds", "lengths_at_its_top_Å": {"C–H, parting": 2.1}, "bader_charge_of_the_gas's_atoms_at_its_end_e": -0.26, "barrier_eV": {"r²SCAN+rVV10": 0.96, "rev-vdW-DF2": 0.87, "optB88-vdW": 0.94, "spread": "0.09 eV (9%)"}, "top_eV": {"r²SCAN+rVV10": 0.03, "rev-vdW-DF2": 0.21, "optB88-vdW": 0.13, "spread": "0.18 eV"}, "reaction_energy_eV": {"r²SCAN+rVV10": -0.37, "rev-vdW-DF2": -0.09, "optB88-vdW": -0.17, "spread": "0.28 eV (76%)"}, "vibrations": "calculated", "log10_prefactor_per_second_at_250_C": 13.2, "notes_on_the_results": {"doubts": ["By r²SCAN+rVV10 at 250 °C its H could return within a second, so its rate holds only if that H is carried off."]}}, "log10_rate_of_the_fastest_reaction_per_site_per_second": {"r²SCAN+rVV10": [0.8, 0.7, 0.7], "rev-vdW-DF2": [-1.3, -1.0, -0.8], "optB88-vdW": [-0.3, -0.2, -0.1], "spread": [2.1, 1.7, 1.5]}, "other_reactions": [{"equation": "SiMe₃(NMe₂) → SiMe₃* + NMe₂*", "r²SCAN+rVV10": {"top_eV": 0.87, "reaction_energy_eV": -0.45}}]}, "SiOCH": {"cell": "1.45 nm², 109 atoms before the gas, 1×1 k-points and 540 eV", "whole_molecule": {"held_by": "1 hydrogen bond between its N and the face's H", "shortest_distances_Å": {"its N to the face's H": 1.68}, "bader_charge_of_the_bound_molecule_e": 0.08, "binding_energy_eV": {"r²SCAN+rVV10": -0.84, "rev-vdW-DF2": -0.79, "optB88-vdW": -0.98, "HSE06-D3(BJ)": -0.88, "ωB97M-V": -0.82, "spread": "0.19 eV (23%)"}, "vibrations": "calculated", "desorption": {"log10_prefactor_per_second_at_250_C": 18.2, "log10_rate_constant_per_second": {"r²SCAN+rVV10": [9.3, 11.0, 12.2], "rev-vdW-DF2": [9.9, 11.5, 12.6], "optB88-vdW": [7.6, 9.7, 11.0], "HSE06-D3(BJ)": [8.8, 10.6, 11.8], "ωB97M-V": [9.5, 11.2, 12.3], "spread": [2.3, 1.8, 1.6]}}}, "fastest_reaction_by_r²SCAN+rVV10_at_250_C": {"equation": "O–H* + SiMe₃(NMe₂) → O–SiMe₃* + HNMe₂", "sort": "exchange of its NMe₂ with the face's O–H", "lengths_at_its_top_Å": {"O–H, parting": 1.65, "H–N, forming": 1.05, "Si–O, forming": 2.31}, "barrier_eV": {"r²SCAN+rVV10": 0.56, "rev-vdW-DF2": 0.52, "optB88-vdW": 0.49, "HSE06-D3(BJ)": 0.58, "ωB97M-V": 0.5, "spread": "0.09 eV (16%)"}, "top_eV": {"r²SCAN+rVV10": -0.28, "rev-vdW-DF2": -0.27, "optB88-vdW": -0.49, "HSE06-D3(BJ)": -0.3, "ωB97M-V": -0.32, "spread": "0.22 eV (79%)"}, "reaction_energy_with_the_by_product_in_the_gas_eV": {"r²SCAN+rVV10": -1.0, "rev-vdW-DF2": -0.93, "optB88-vdW": -1.06, "HSE06-D3(BJ)": -1.07, "ωB97M-V": -1.02, "spread": "0.14 eV (14%)"}, "desorption_barrier_of_the_by_product_eV": {"r²SCAN+rVV10": 0.41, "rev-vdW-DF2": 0.4, "optB88-vdW": 0.57, "HSE06-D3(BJ)": 0.46, "ωB97M-V": 0.45, "spread": "0.17 eV (41%)"}, "vibrations": "calculated", "log10_prefactor_per_second_at_250_C": 11.9}, "log10_rate_of_the_fastest_reaction_per_site_per_second": {"r²SCAN+rVV10": [0.6, 0.3, 0.0], "rev-vdW-DF2": [0.5, 0.2, 0.0], "optB88-vdW": [3.0, 2.2, 1.7], "HSE06-D3(BJ)": [0.8, 0.4, 0.2], "ωB97M-V": [1.1, 0.6, 0.4], "spread": [2.5, 2.0, 1.7]}}}, "inhibitor_layers": {"Cu(111)": {"form": "a layer of SiC₅H₁₄N from SiMe₃(NMe₂), held by C–Cu bonds (SiMe₃(NMe₂) → SiC₅H₁₄N* + ½ H₂)", "height_Å": 6.2, "bonds_to_the_face": {"C–Cu": {"for_each_molecule": 1.5, "mean_Å": 2.17}, "N–Cu": {"for_each_molecule": 0.2, "mean_Å": 2.19}}, "share_of_the_face_hidden_from_above": 0.98, "widest_opening_from_above_Å": 0.5, "widest_opening_with_one_missing_Å": 5.2, "energy_of_adding_the_first_eV": {"r²SCAN+rVV10": -0.1, "rev-vdW-DF2": 0.21, "optB88-vdW": 0.15, "spread": "0.31 eV (310%)"}, "notes_on_the_results": {"doubts": ["By r²SCAN+rVV10 this form wouldn't be taken up in 100 s at 100 Pa and then stay for a second, between 100 and 300 °C, so the layer may not form.", "At 200 °C, with the inhibitor at 100 Pa and what it gives off at 0.1 Pa, this layer's free energy is about 2.2 eV a cell above that of the clean face, by r²SCAN+rVV10 and a lone molecule's thermal terms. So it would fill only with more of the inhibitor, or less of that gas."]}}, "SiOCH": {"form": "a layer of SiC₃H₉ from SiMe₃(NMe₂), held by Si–O bonds, in place of some of the face's H (SiMe₃(NMe₂) + H* → SiC₃H₉* + C₂H₇N)", "doubts": ["Some of these results are doubtful; see the notes after them."], "molecules_in_the_cell": 1, "molecules_per_nm2": 0.7, "height_Å": 3.1, "bonds_to_the_face": {"Si–O": {"for_each_molecule": 1.0, "mean_Å": 1.65}}, "share_of_the_face_hidden_from_above": 0.2, "widest_opening_from_above_Å": 10.4, "face's_protons_left_in_the_cell": {"O–H": 1}, "energy_of_adding_the_first_eV": {"r²SCAN+rVV10": -1.0, "rev-vdW-DF2": -0.94, "optB88-vdW": -1.09, "HSE06-D3(BJ)": -1.1, "ωB97M-V": -1.03, "spread": "0.16 eV (16%)"}, "loss_by_H₂O": {"equation": "C₃H₉Si* + H₂O → C₃H₁₀OSi + H*", "top_eV": {"r²SCAN+rVV10": 1.09, "rev-vdW-DF2": 1.06, "optB88-vdW": 1.05, "HSE06-D3(BJ)": 1.21, "ωB97M-V": 1.15, "spread": "0.16 eV (15%)"}, "reaction_energy_with_the_by_product_in_the_gas_eV": {"r²SCAN+rVV10": 0.47, "rev-vdW-DF2": 0.47, "optB88-vdW": 0.61, "HSE06-D3(BJ)": 0.63, "ωB97M-V": 0.54, "spread": "0.16 eV (34%)"}, "vibrations": "calculated", "log10_rate_per_molecule_per_second": {"r²SCAN+rVV10": [-12.8, -10.2, -8.4], "rev-vdW-DF2": [-12.5, -9.9, -8.2], "optB88-vdW": [-12.2, -9.7, -8.0], "HSE06-D3(BJ)": [-14.2, -11.3, -9.4], "ωB97M-V": [-13.4, -10.7, -8.9], "spread": [2.0, 1.6, 1.4]}}, "notes_on_the_results": {"doubts": ["One more molecule can be added, and only our criterion on its energy stops the layer there."]}}}, "precursor_on_a_full_layer": {"Cu(111)": "It wasn't calculated, since this layer isn't shown to stay at any of these temperatures, by any of the methods.", "SiOCH": {"cell": "1.45 nm², with 121 atoms in the slab and its layer, 1×1 k-points and a cutoff of 540 eV", "not_searched": ["The clean face's reaction O–H* + Si(OH)(OtBu)₃ → O–Si(OtBu)₃* + H₂O wasn't searched here.", "The clean face's reaction Si(OH)(OtBu)₃ → C₁₂H₂₇O₄Si* + H*, by O–H scission, opening one of the face's Si–O bonds wasn't searched here."], "whole_molecule": {"held_by": "hydrogen bonding of its H to the face's O", "shortest_distances_Å": {"its H to the face's O": 1.94}, "height_of_its_Si_above_the_undisturbed_layer's_highest_heavy_atom_Å": -0.2, "bader_charge_of_the_bound_molecule_e": -0.01, "binding_energy_eV": {"r²SCAN+rVV10": -0.94, "rev-vdW-DF2": -0.87, "optB88-vdW": -1.28, "HSE06-D3(BJ)": -1.0, "ωB97M-V": -1.03, "spread": "0.41 eV (44%)"}, "vibrations": "estimated", "desorption": {"log10_prefactor_per_second_at_250_C": 19.7, "log10_rate_constant_per_second": {"r²SCAN+rVV10": [9.8, 11.7, 13.0], "rev-vdW-DF2": [10.6, 12.3, "at once"], "optB88-vdW": [5.8, 8.5, 10.3], "HSE06-D3(BJ)": [9.1, 11.1, 12.5], "ωB97M-V": [8.7, 10.8, 12.2], "spread": [4.8, 3.8, null]}}}, "fastest_reaction_by_r²SCAN+rVV10_at_250_C": {"equation": "OH* + Si(OH)(OtBu)₃ → C₁₂H₂₇O₄Si* + H₂O", "sort": "condensation of its O–H with the face's O–H group", "lengths_at_its_top_Å": {"O–H, parting": 1.39, "Si–O, parting": 1.75, "H–O, forming": 1.08, "Si–O, forming": 2.06}, "barrier_eV": {"r²SCAN+rVV10": 1.83, "rev-vdW-DF2": 1.8, "optB88-vdW": 1.85, "HSE06-D3(BJ)": 1.85, "ωB97M-V": 1.88, "spread": "0.08 eV (4%)"}, "top_eV": {"r²SCAN+rVV10": 0.89, "rev-vdW-DF2": 0.93, "optB88-vdW": 0.57, "HSE06-D3(BJ)": 0.85, "ωB97M-V": 0.84, "spread": "0.36 eV (40%)"}, "reaction_energy_with_the_by_product_in_the_gas_eV": {"r²SCAN+rVV10": 0.31, "rev-vdW-DF2": 0.37, "optB88-vdW": -0.04, "HSE06-D3(BJ)": 0.14, "ωB97M-V": 0.09, "spread": "0.41 eV (132%)"}, "desorption_barrier_of_the_by_product_eV": "The products lie under 0.1 eV higher apart than where the path ended, which may be a strained state.", "vibrations": "calculated and estimated", "log10_prefactor_per_second_at_250_C": 12.1}, "log10_rate_of_the_fastest_reaction_per_site_per_second": {"r²SCAN+rVV10": [-14.2, -12.2, -10.8], "rev-vdW-DF2": [-14.6, -12.5, -11.1], "optB88-vdW": [-10.4, -9.1, -8.2], "HSE06-D3(BJ)": [-13.8, -11.8, -10.5], "ωB97M-V": [-13.6, -11.7, -10.4], "spread": [4.2, 3.4, 2.9]}, "other_reactions": [{"equation": "O–H* + Si(OH)(OtBu)₃ → O–Si(OH)(OtBu)₂* + tBuOH", "r²SCAN+rVV10": {"top_eV": 1.11, "reaction_energy_with_the_by_product_in_the_gas_eV": 0.04}}]}}, "precursor_on_a_layer_with_one_molecule_missing": {"Cu(111)": "It wasn't calculated, since this layer isn't shown to stay at any of these temperatures, by any of the methods.", "SiOCH": "The cell holds one molecule, so this is the clean surface."}, "comparison": {"about": "These are calculated steps on ideal slabs, and no forecast of whether or where a film grows, even where the methods agree. A rule that we built on such steps called 22 of 50 published cases of selective deposition rightly (44%), where always saying “no selectivity” gets 25. What follows comes from the same states as the rates above. The precursor's uptake is how often an empty site gains it for at least a second. Where the bound molecule stays that long, every collision is assumed to count, less any that a calculated saddle before that state turns back. Otherwise it's the collisions times the chance of its likeliest reaction that leaves its central atom there. It has a range where a product can fall back or carry that atom off, or where the whole molecule, if it ignored its neighbours, would fill most sites but leaves within a second, as the further step that uses that state up takes a second or no time. Where r²SCAN+rVV10 has a by-product leave within that second, its calculated exit is the further step, and gives no range. By our own criterion the inhibitor stays where a lone molecule takes the layer's form within 100 s at 100 Pa, and then can't return to the gas within a second. A form that loses an H to a metal, or an acidic one to a bare metallic nitride's N or a metal's adsorbed O (whose hop to the metal is assumed), stays instead unless it's over 0.2 eV uphill in free energy, with that H adsorbed or gone as H₂ at 0.1 Pa, and always where we lack the H's energy. The layer is then taken to be complete, unless heat removes one of its molecules, or takes one over the top of a scission on a metal (other than a β hydrogen's), within a second, which may only thin it, and the precursor then has no rate. Nor has it where a form that wouldn't last crosses such a top, or loses one of two fragments other than H, sooner than it returns to the gas. Otherwise, where no form stays the surface is taken to be clean, though a few molecules may still break there, and where only another form does, whose layer wasn't calculated, the precursor has no rate. A layer is full by our own cut-off on what a further molecule gains, and a missing molecule's site is as it was before the inhibitor came. Further bonds, cross-links and reactions of a molecule's leftover ligands are left out, and only a few sorts of loss were searched. A form that has given off a by-product is assumed not to return, though on a hydroxylated oxide it might, by taking a neighbouring OH's proton.", "the_inhibitor's_fate": {"Cu(111)": {"r²SCAN+rVV10": ["doesn't stay", "doesn't stay", "doesn't stay"], "rev-vdW-DF2": ["doesn't stay", "doesn't stay", "doesn't stay"], "optB88-vdW": ["doesn't stay", "doesn't stay", "doesn't stay"]}, "SiOCH": {"note": "These leave out its decomposition, which has no calculated rate.", "r²SCAN+rVV10": ["stays", "stays", "stays"], "rev-vdW-DF2": ["stays", "stays", "stays"], "optB88-vdW": ["stays", "stays", "stays"], "HSE06-D3(BJ)": ["stays", "stays", "stays"], "ωB97M-V": ["stays", "stays", "stays"]}}, "log10_of_the_precursor's_uptake_on_Cu(111)_over_that_on_SiOCH": {"without the inhibitor": {"r²SCAN+rVV10": [9.9, 9.1, 8.2], "rev-vdW-DF2": [6.3, 5.5, 5.1], "optB88-vdW": [4.4, 4.1, 3.8], "spread": [5.5, 5.0, 4.4]}}, "at_250_C": {"the inhibitor": "By r²SCAN+rVV10, on Cu(111) the inhibitor doesn't stay, and on SiOCH it stays. On SiOCH one more molecule would still lower the free energy, by about 0.4 eV, so a real layer may be denser, and may block better. On SiOCH the layer that we call full hides only 20% of the face, not counting any groups of the face's own. On SiOCH no rate is given for the layer's loss by heat.", "without the inhibitor": "By r²SCAN+rVV10, on Cu(111) the precursor is taken up by reacting (Si(OH)(OtBu)₃ → C₁₂H₂₇O₄Si* + H*, by O–H scission), at about 10^4 s⁻¹. On SiOCH the precursor is taken up by reacting (O–H* + Si(OH)(OtBu)₃ → O–Si(OH)(OtBu)₂* + tBuOH), at about 10^-5 s⁻¹. Its calculated uptake is at least tenfold faster on Cu(111) by all 3 methods."}}, "run_times": {"about": "Measured hours of all the calculations that this pair draws on, most of which other records share. A card is a GPU.", "programs": ["dft", "dft", "PET-MAD-S 1.6.0", "simple-dftd3 1.7"], "r²SCAN+rVV10": {"core_hours": 1815.66}, "rev-vdW-DF2": {"core_hours": 142.7}, "optB88-vdW": {"core_hours": 128.82}, "HSE06-D3(BJ)": {"core_hours": 47.56, "card_hours": 0.09}, "ωB97M-V": {"core_hours": 147.59, "card_hours": 0.17}, "searches, and other runs": {"core_hours": 524.67, "card_hours": 0.24}}}